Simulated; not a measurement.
{"material": "amorphous SiO₂/largely crystalline HfO₂ with an oxide layer of Cs", "family": "dipole layers between amorphous silica and largely crystalline hafnia", "design": {"dopant": "Cs", "codopant": null, "share": 50}, "added_cations_1e14_per_cm2": {"Cs": 7.26}, "method": "Learned potentials made this structure. NEP89 quenched the two films, and PET-MAD relaxed them, and then, with every mass set to 25 u, melted the middle of the stack at 5000 K, held it at 3200 K for 4.5 ps, cooled it to 1400 K in 9 ps and then to 100 K, and relaxed it. r²SCAN at 500 eV (PAW, Γ point, dipole correction) then relaxed it for up to 12 steps, towards 0.12 eV/Å. Atoms tagged 0 stayed where the potentials put them, and those tagged 2 moved as one body. The undoped stacks' and crystalline oxides' values were calculated beforehand in the DFT code, with the same PAW files. A threshold shift is the vacuum step of a blank, which is the same stack with a layer of HfO₂, less this stack's.", "check_against_measurements": "This method missed its check: for six elements, differences between mean shifts were 0.32 V off, where 0.25 was allowed and predicting no change gives 0.44. That supports a large change's direction, and not its size. The other quantities are unchecked. No measured shift was compared for Cs.", "limits": "There is no silicon channel, gate metal or fixed charge, and the layer was put at the interface by hand. The potentials have no explicit long-range electrostatics. PET-MAD's energies favour large dipoles more than r²SCAN's do, so it probably exaggerates differences between layers. The slab's free faces can set its gap. The melt's height is fixed by an assumed volume for each oxide, which the added thickness mostly repeats.", "note": "This is one small glass. Its step scatters from glass to glass by 0.6 to 1.2 V, depending on the layer, so only the mean of many is a prediction. A state's shares are as the DFT code divides it among the atoms, and another division would give other shares.", "zero_of_the_shifts": "The blank only adds HfO₂ to HfO₂, which should shift nothing, yet its vacuum step lies 0.26 ± 0.05 V from that of the stack with no layer, for an unknown cause. So the zero of these shifts is unsure by about that much, and those from the blank were mostly more negative than the measured ones.", "threshold_shift_of_all_cells_V": {"mean": -2.41, "standard_error": 0.131, "cells": 118, "mean_from_the_stack_with_no_layer": -2.133}, "r2SCAN": {"vacuum_step_hafnia_less_silica_eV": 1.878, "slab_gap_eV": 2.022, "highest_filled_state_shares": {"Si": 0.0, "O": 0.94, "Hf": 0.04, "Cs": 0.02}, "lowest_empty_state_shares": {"Si": 0.3, "O": 0.68, "Hf": 0.0, "Cs": 0.02}, "threshold_shift_V": -3.119, "largest_force_left_eV_per_angstrom": 0.058, "dopants": {"Cs": {"effective_coordination_number": 4.18, "oxygen_bond_angstrom": 2.951, "share_of_its_oxygens_on_Si": 0.41, "share_of_its_oxygens_on_Hf": 0.59}}, "Si_O_Si_bridges": 47, "oxygens_on_one_Si": 2, "O_O_bonds": 0}, "structure_from_the_learned_potentials": {"cell_angstrom": [10.5, 10.5, 31.0], "elements": "Si Si O O O O Si Si O Si Si Si O O Si O O O O O Si Si Si O Si Si O O Si Si O Si O O O O O Si Si O O O O O O O O O O O Si O Si O O O Si O O O Si O O O O O O O O Si Si O O O O O Hf Hf Hf O O O Hf O O O O O Hf O Hf O Hf O O O O Hf O O Hf O Hf Hf Hf O O Hf Hf O Hf O O O O O Hf O O O O O Hf Hf Hf O Hf O Hf O O O O O O Hf O O O O O Hf O Hf Cs O Cs Cs O Cs Cs O Cs O Cs Cs", "tags": "111011101000100000101010100111110001000011100110010010100101111001100101112111111212122221212121122212221112112222121112212121122211112222221121111111111111", "positions_angstrom": [[1.841, 0.134, 12.415], [8.178, 1.002, 9.436], [1.798, 5.739, 9.84], [2.651, 1.291, 7.472], [2.984, 9.769, 13.201], [8.222, 9.83, 12.532], [4.181, 8.845, 12.558], [8.625, 1.405, 6.363], [7.023, 7.504, 13.04], [2.862, 2.906, 7.403], [1.826, 6.92, 8.755], [10.411, 3.842, 6.313], [4.473, 7.729, 13.658], [6.499, 3.457, 7.636], [7.624, 4.631, 7.68], [4.256, 3.054, 6.481], [7.015, 5.874, 6.856], [8.949, 10.359, 5.94], [5.616, 9.569, 12.216], [7.37, 8.236, 5.814], [9.438, 0.316, 12.046], [3.783, 0.12, 7.51], [2.754, 4.464, 10.121], [3.461, 9.398, 6.478], [7.052, 8.792, 12.064], [7.291, 8.768, 9.021], [8.755, 1.414, 8.006], [6.144, 6.752, 15.535], [9.532, 3.417, 13.01], [7.629, 3.89, 10.569], [9.417, 1.779, 12.699], [4.856, 4.483, 12.155], [2.096, 7.242, 5.609], [6.136, 8.044, 8.13], [7.091, 1.838, 5.876], [3.641, 3.583, 12.916], [9.135, 4.276, 7.226], [0.604, 6.722, 6.097], [6.324, 7.329, 6.667], [3.176, 3.6, 8.861], [1.982, 1.607, 13.019], [0.32, 10.069, 12.551], [7.6, 2.336, 10.11], [7.843, 4.937, 9.244], [9.776, 2.42, 5.731], [7.393, 8.201, 10.558], [1.586, 8.353, 9.499], [1.421, 3.504, 6.896], [3.222, 7.095, 7.932], [8.902, 4.11, 11.586], [3.409, 7.758, 6.454], [8.639, 8.682, 8.061], [5.837, 6.813, 14.021], [4.869, 7.239, 5.945], [3.6, 8.37, 11.115], [10.0, 7.893, 5.832], [8.78, 8.806, 6.413], [2.173, 0.076, 10.843], [7.026, 10.352, 9.268], [6.206, 3.963, 11.392], [2.072, 3.155, 12.563], [5.411, 5.394, 13.333], [1.925, 3.386, 10.981], [5.224, 0.85, 7.285], [3.758, 9.966, 8.971], [0.696, 3.828, 13.134], [4.0, 5.115, 10.922], [0.204, 5.249, 5.476], [0.657, 6.54, 7.714], [2.79, 9.309, 10.051], [5.748, 2.313, 6.764], [9.343, 0.403, 10.426], [8.993, 2.65, 21.625], [1.064, 2.476, 21.861], [7.92, 2.511, 25.519], [0.69, 1.031, 19.708], [5.063, 7.594, 21.231], [10.249, 4.291, 21.256], [1.82, 9.508, 19.981], [1.084, 6.022, 21.891], [3.958, 2.814, 20.991], [2.67, 6.016, 25.512], [10.016, 7.529, 21.467], [10.361, 2.514, 25.461], [9.313, 3.913, 19.491], [7.922, 6.01, 25.514], [2.663, 9.515, 25.516], [10.315, 7.766, 23.505], [9.066, 7.763, 25.091], [6.414, 3.944, 19.634], [6.479, 9.511, 23.991], [6.03, 7.997, 19.572], [9.067, 0.76, 25.093], [8.478, 8.668, 21.117], [7.592, 4.257, 23.702], [2.465, 6.268, 17.985], [8.709, 0.583, 20.205], [3.813, 0.762, 25.092], [5.066, 0.761, 23.507], [7.595, 0.758, 23.705], [2.298, 2.412, 19.903], [5.066, 7.76, 23.505], [3.814, 7.764, 25.088], [3.816, 4.263, 25.093], [7.889, 2.545, 19.796], [6.178, 0.816, 19.695], [0.658, 7.647, 19.811], [1.23, 6.016, 23.985], [5.011, 0.952, 21.289], [1.423, 4.3, 19.953], [6.48, 6.01, 23.99], [7.594, 7.762, 23.703], [5.066, 4.261, 23.508], [10.317, 0.762, 23.506], [2.736, 2.564, 18.081], [10.362, 6.015, 25.459], [9.81, 0.321, 18.061], [4.09, 5.717, 20.573], [3.231, 8.11, 20.431], [2.344, 7.766, 23.697], [2.345, 0.765, 23.7], [5.861, 9.542, 21.747], [6.479, 2.508, 23.992], [2.218, 6.204, 19.872], [1.227, 9.515, 23.986], [8.478, 1.881, 17.995], [10.155, 1.002, 21.493], [10.358, 9.515, 25.461], [1.23, 2.514, 23.988], [2.668, 2.515, 25.517], [10.213, 0.574, 16.226], [9.037, 5.872, 21.294], [6.237, 6.054, 21.906], [8.439, 9.344, 18.153], [5.104, 9.511, 25.459], [9.067, 4.259, 25.089], [5.11, 2.511, 25.465], [5.112, 6.015, 25.465], [7.915, 9.511, 25.524], [2.344, 4.264, 23.702], [0.752, 9.599, 21.76], [5.372, 4.274, 21.274], [10.316, 4.26, 23.503], [7.325, 9.571, 19.829], [0.34, 7.687, 16.519], [8.824, 3.851, 14.313], [4.674, 4.418, 17.269], [10.07, 6.836, 11.772], [1.267, 9.672, 18.12], [7.939, 6.174, 18.446], [2.514, 0.778, 16.035], [3.24, 0.43, 20.393], [7.571, 1.327, 15.341], [6.325, 2.463, 21.886], [4.417, 8.31, 17.248], [0.179, 3.784, 16.921]]}, "structure_after_r2SCAN": {"cell_angstrom": [10.5, 10.5, 31.0], "elements": "Si Si O O O O Si Si O Si Si Si O O Si O O O O O Si Si Si O Si Si O O Si Si O Si O O O O O Si Si O O O O O O O O O O O Si O Si O O O Si O O O Si O O O O O O O O Si Si O O O O O Hf Hf Hf O O O Hf O O O O O Hf O Hf O Hf O O O O Hf O O Hf O Hf Hf Hf O O Hf Hf O Hf O O O O O Hf O O O O O Hf Hf Hf O Hf O Hf O O O O O O Hf O O O O O Hf O Hf Cs O Cs Cs O Cs Cs O Cs O Cs Cs", "tags": "111011101000100000101010100111110001000011100110010010100101111001100101112111111212122221212121122212221112112222121112212121122211112222221121111111111111", "positions_angstrom": [[1.805, 0.15, 12.404], [8.157, 1.027, 9.45], [1.828, 5.747, 9.831], [2.651, 1.291, 7.472], [2.934, 9.77, 13.172], [8.163, 9.884, 12.51], [4.134, 8.858, 12.535], [8.625, 1.405, 6.363], [6.965, 7.574, 13.053], [2.862, 2.906, 7.403], [1.826, 6.92, 8.755], [10.411, 3.842, 6.313], [4.414, 7.749, 13.636], [6.499, 3.457, 7.636], [7.624, 4.631, 7.68], [4.256, 3.054, 6.481], [7.015, 5.874, 6.856], [8.949, 10.359, 5.94], [5.556, 9.59, 12.156], [7.37, 8.236, 5.814], [9.39, 0.374, 12.087], [3.783, 0.12, 7.51], [2.775, 4.48, 10.127], [3.461, 9.398, 6.478], [7.003, 8.834, 12.044], [7.291, 8.768, 9.021], [8.755, 1.414, 8.006], [6.114, 6.86, 15.552], [9.555, 3.466, 12.967], [7.646, 3.909, 10.573], [9.357, 1.828, 12.768], [4.88, 4.527, 12.168], [2.096, 7.242, 5.609], [6.136, 8.044, 8.13], [7.091, 1.838, 5.876], [3.664, 3.619, 12.912], [9.135, 4.276, 7.226], [0.604, 6.722, 6.097], [6.324, 7.329, 6.667], [3.176, 3.6, 8.861], [2.002, 1.622, 12.98], [0.272, 10.134, 12.581], [7.535, 2.364, 10.069], [7.843, 4.937, 9.244], [9.776, 2.42, 5.731], [7.368, 8.213, 10.553], [1.574, 8.383, 9.419], [1.421, 3.504, 6.896], [3.222, 7.095, 7.932], [8.969, 4.091, 11.508], [3.409, 7.758, 6.454], [8.639, 8.682, 8.061], [5.782, 6.883, 14.047], [4.869, 7.239, 5.945], [3.545, 8.37, 11.094], [10.0, 7.893, 5.832], [8.78, 8.806, 6.413], [2.106, 0.076, 10.819], [7.026, 10.352, 9.268], [6.25, 4.005, 11.434], [2.105, 3.17, 12.562], [5.406, 5.456, 13.338], [1.965, 3.392, 10.979], [5.224, 0.85, 7.285], [3.758, 9.966, 8.971], [0.721, 3.827, 13.119], [4.042, 5.116, 10.899], [0.204, 5.249, 5.476], [0.657, 6.54, 7.714], [2.751, 9.319, 10.038], [5.748, 2.313, 6.764], [9.325, 0.495, 10.46], [8.925, 3.035, 21.786], [0.993, 2.841, 21.996], [7.851, 2.899, 25.67], [0.594, 1.388, 19.854], [4.983, 7.976, 21.41], [10.173, 4.679, 21.419], [1.753, 9.886, 20.133], [1.03, 6.412, 22.021], [3.886, 3.2, 21.122], [2.601, 6.404, 25.663], [9.959, 7.929, 21.629], [10.292, 2.902, 25.612], [9.213, 4.306, 19.661], [7.853, 6.398, 25.665], [2.594, 9.903, 25.667], [10.246, 8.155, 23.656], [8.997, 8.151, 25.242], [6.318, 4.326, 19.782], [6.41, 9.899, 24.142], [5.955, 8.372, 19.742], [8.998, 1.148, 25.244], [8.44, 9.099, 21.321], [7.524, 4.646, 23.853], [2.408, 6.603, 18.159], [8.615, 0.977, 20.355], [3.744, 1.15, 25.242], [4.997, 1.149, 23.658], [7.526, 1.147, 23.856], [2.211, 2.761, 20.081], [4.997, 8.148, 23.656], [3.745, 8.152, 25.239], [3.747, 4.651, 25.244], [7.796, 2.933, 19.996], [6.079, 1.191, 19.852], [0.596, 8.034, 19.946], [1.161, 6.404, 24.136], [4.926, 1.345, 21.454], [1.349, 4.663, 20.1], [6.411, 6.398, 24.141], [7.525, 8.15, 23.854], [4.997, 4.65, 23.659], [10.248, 1.15, 23.657], [2.596, 2.861, 18.221], [10.294, 6.403, 25.61], [9.695, 0.695, 18.236], [4.015, 6.102, 20.741], [3.166, 8.491, 20.563], [2.275, 8.155, 23.848], [2.276, 1.154, 23.851], [5.805, 9.928, 21.888], [6.41, 2.896, 24.142], [2.15, 6.573, 20.062], [1.158, 9.904, 24.137], [8.405, 2.276, 18.157], [10.074, 1.372, 21.653], [10.289, 9.904, 25.612], [1.161, 2.903, 24.139], [2.6, 2.903, 25.668], [10.043, 0.877, 16.371], [8.984, 6.277, 21.438], [6.165, 6.44, 22.042], [8.341, 9.71, 18.346], [5.036, 9.899, 25.61], [8.998, 4.648, 25.24], [5.042, 2.899, 25.616], [5.043, 6.403, 25.616], [7.846, 9.9, 25.675], [2.276, 4.652, 23.853], [0.697, 9.984, 21.905], [5.295, 4.663, 21.445], [10.247, 4.649, 23.654], [7.234, 9.952, 20.049], [0.222, 8.006, 16.954], [8.858, 4.127, 14.182], [4.561, 4.695, 17.474], [9.829, 6.779, 13.322], [1.222, 10.07, 18.252], [7.801, 6.528, 18.662], [2.328, 1.088, 16.169], [3.153, 0.812, 20.57], [7.517, 1.816, 15.575], [6.263, 2.85, 22.014], [4.372, 8.59, 17.433], [0.151, 4.163, 17.257]]}, "run_times": ["melt and quench of 2 cells with the learned potential PET-MAD, 64 runs (156 atoms): 2,062 to 5,764 s each on 4 vCPUs (AMD EPYC, Intel Xeon).", "r²SCAN relaxation, 125 runs (156 atoms): 145 to 1,074 s each on 16 vCPUs (AMD EPYC, Intel Xeon).", "HSE06 single point, 4 runs (156 atoms): 440 to 993 s each on 16 vCPUs (AMD EPYC, Intel Xeon)."]}